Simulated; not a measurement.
{"formula": "Mg5PdAl", "space_group": "P4/mmm", "property": "plasma frequency and Fermi velocity", "method": {"name": "r²SCAN", "program": "The DFT code and BoltzTraP2 26.3.1", "known_error": "In our tests on 28 metals, its plasma frequencies missed the measured ones by 13% in the median and were mostly too high, most of all in the magnets Fe and FeSn, at 1.7 and 2.6 times the measured."}, "notes": ["BoltzTraP2 interpolated the bands from 360 irreducible k-points. The sums over the Fermi surface are at 300 K, without spin–orbit coupling. The plasma frequency is Drude's, unscreened. All electrons are taken to have one mean free path λ, which isn't calculated. Correlations that make electrons heavier are left out."], "values": {"plasma_frequency_eV": 6.13, "rms_fermi_velocity_1e5_m_per_s": 9.51, "resistivity_times_mean_free_path_1e-16_ohm_m2": 13.0, "lowest_plasma_frequency_eV": 5.74, "highest_plasma_frequency_eV": 6.32, "resistivity_times_mean_free_path_along_best_axis_1e-16_ohm_m2": 12.3, "resistivity_times_mean_free_path_along_worst_axis_1e-16_ohm_m2": 14.7}, "structure": {"cell": {"a": 4.501, "c": 7.035}, "sites": [["Mg", "1a", 0, 0, 0], ["Mg", "4i", 0, 0.5, 0.2889], ["Pd", "1b", 0, 0, 0.5], ["Al", "1c", 0.5, 0.5, 0]], "relaxed_in": "r²SCAN", "starting_structure": "a calculated one from the Alexandria database"}, "ground_state": {"method": "r²SCAN", "program": "dft", "energy_above_hull_meV_per_atom": 71, "magnetic_order": "none"}, "notes_on_the_results": {"notes": ["The plasma frequency is 6.32 eV in the ab plane and 5.74 along c, with a root mean square of 6.13. On their own k-mesh, these sums have 0.32 states per eV and atom at the Fermi level.", "The resistivity times λ is 12.3 × 10⁻¹⁶ Ω m² in the ab plane and 14.7 along c, with a harmonic mean of 13.0."]}, "run_times": {"this_property": ["r²SCAN single point with band energies, 2 runs (7 atoms, 288 k-points): 10 s (bands at 63 k-points) and 11 s (bands at 147 k-points) on 4 vCPUs (AMD EPYC).", "r²SCAN single point with band energies, 3 runs (7 atoms, 288 k-points): from 7 s to 7 s (both of those: bands at 320 k-points) on 16 vCPUs (AMD EPYC), summing to 21 s.", "BoltzTraP2, band interpolation and Boltzmann transport, 3 runs (7 atoms, 6 bands): from 10 s (360 irreducible k-points) to 16 s (63 irreducible k-points) on 4 vCPUs (AMD EPYC), summing to 41 s.", "Together these used 9.7 vCPU-minutes."]}}